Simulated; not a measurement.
{"formula": "CeHf3O8", "space_group": "P1", "property": "quasiparticle band gap", "method": {"name": "G₀W₀ from r²SCAN with the DFT code's correction for the incomplete basis, without phonons or spin–orbit coupling, but for the values that name the coupling", "program": "The DFT code, with the basis correction from", "known_error": "In our tests on 2 compounds of Ce, G₀W₀ from r²SCAN with the basis correction and the self-energy's diagonal alone was 0.5 eV (382%) wider than the one measured band gap, of 0.13 eV. It lay 0.07 eV below one measured optical gap (2%), which an exciton can lower. Spin–orbit coupling was included in those tests."}, "notes": ["For the gap with spin–orbit coupling, each band edge is moved as the coupling moves it in r²SCAN.", "Excitons absorb light below this gap: by some tens of meV in a covalent semiconductor, by up to several tenths of an eV in an oxide, and by 1 to 4 eV where molecular ions or separate groups, such as NO₂⁻ or VO₄³⁻, hold them.", "Coordinates of k are in the reciprocal axes of the conventional cell."], "structure": {"cell": {"a": 5.154, "b": 5.175, "c": 5.311, "alpha": 91.42, "beta": 90.39, "gamma": 91.58}, "sites": [["Ce", "1a", 0, 0, 0], ["Hf", "1a", 0.0246, 0.5139, 0.4563], ["Hf", "1a", 0.4815, 0.5132, 0.9538], ["Hf", "1a", 0.4838, 0.0194, 0.513], ["O", "1a", 0.2192, 0.2694, 0.705], ["O", "1a", 0.244, 0.7559, 0.74], ["O", "1a", 0.2951, 0.7592, 0.2535], ["O", "1a", 0.2996, 0.2706, 0.2233], ["O", "1a", 0.6626, 0.1782, 0.8456], ["O", "1a", 0.7218, 0.6904, 0.6495], ["O", "1a", 0.8116, 0.6293, 0.1434], ["O", "1a", 0.8166, 0.1615, 0.365]], "relaxed_in": "r²SCAN", "starting_structure": "an ordered model of a disordered alloy, made by putting other elements into a structure from the Materials Project or the Crystallography Open Database and relaxing it with the learned potential PET-OMat"}, "values": {"band_gap_eV": 3.79, "gap_type": "indirect, but nearly direct", "valence_top_at": "Γ", "conduction_bottom_at": "zone-boundary point k = (0.5, −0.5, 0.5)", "least_direct_gap_eV": 3.83, "least_direct_gap_at": "Γ", "numerical_error_eV": 0.26, "quasiparticle_weight_at_valence_top": 0.75, "quasiparticle_weight_at_conduction_bottom": 0.59, "gap_between_the_same_states_in_r²SCAN_eV": 2.2, "gap_between_the_same_states_with_bare_exchange_eV": 20.3, "band_gap_with_spin_orbit_eV": 3.68, "least_direct_gap_with_spin_orbit_eV": 3.7}, "ground_state": {"method": "r²SCAN", "program": "dft", "energy_above_hull_meV_per_atom": 56, "band_gap_eV": 2.2, "band_gap_with_spin_orbit_eV": 2.08, "magnetic_order": "none"}, "notes_on_the_results": {"notes": ["Other k-points, in another valley or along a flat band, lie so near an edge in energy that whether the gap is direct is too close to tell. Taken at face value, the valence band is 0.03 eV lower at a point near k = (0.19, 0.14, −0.03) than at Γ, and the conduction band is about as high at the zone-boundary point k = (0.5, −0.5, 0) as at the zone-boundary point k = (0.5, −0.5, 0.5).", "On 32 k-points, with the screening and the empty bands cut off at 100 eV, G₀W₀'s gap is an unconverged 4.44 eV between the final edge states. Extrapolating the mesh, from 16 and 32 points, changes that by −0.01 eV. The DFT code's own correction for the incomplete basis, taken from two further runs on that finer mesh, one without it and one with it and with the program's own choice of bands and screening cutoff, changes it by −0.64 eV. The numerical error is about ±0.26 eV, mostly from the basis. The basis's share of that error isn't measured for this crystal, but is taken as 40% of the correction, and at least 0.25 eV.", "With a quasiparticle's weight this low, the one-step correction is unreliable.", "The compact f levels of Ce converge very slowly with the basis in GW, so where they form a band edge, the gap rests on the DFT code's correction for that basis, and may be off by a few tenths of an eV.", "An empty f level of Ce may form the conduction bottom.", "As is usual, this G₀W₀ takes only the self-energy's diagonal, and linearises the quasiparticle equation. The weights Z are from the runs without the basis correction.", "The DFT code gives the quasiparticle levels and their correction for the basis, and our own scripts extrapolate them in k-points and interpolate them onto a denser mesh of k-points."]}, "run_times": {"this_property": ["G₀W₀@r²SCAN quasiparticle energies with their ground state (12 atoms, 16 k-points, 390 bands, 100 eV screening cutoff): 69 s on 4 vCPUs (Intel Xeon).", "G₀W₀@r²SCAN quasiparticle energies with their ground state (12 atoms, 32 k-points, 390 bands, 100 eV screening cutoff): 38 s on 16 vCPUs (AMD EPYC).", "r²SCAN single point with band energies (12 atoms, 72 k-points, bands at 14 k-points): 11 s on 16 vCPUs (Intel Xeon).", "r²SCAN single point with band energies (12 atoms, 72 k-points, bands at 2 k-points): 21 s on 4 vCPUs (Intel Xeon 6975P-C).", "G₀W₀@r²SCAN quasiparticle energies without the basis correction, with their ground state (12 atoms, 32 k-points, 390 bands, 100 eV screening cutoff): 1.9 min on 4 vCPUs (Intel Xeon).", "G₀W₀@r²SCAN quasiparticle energies with the basis correction, with their ground state (12 atoms, 32 k-points, 316 bands, 101 eV screening cutoff): 2.9 min on 4 vCPUs (Intel Xeon).", "r²SCAN+SOC single point with band energies (12 atoms, 72 k-points, with a search for the band edges over many further k-points): 6.2 min on 16 vCPUs (Intel Xeon).", "Together these used 2.3 vCPU-hours."]}}